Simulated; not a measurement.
{"formula": "Li5TiCl8", "space_group": "Cmmm", "property": "band gap", "method": {"name": "HSE06, without phonons or spin–orbit coupling", "program": "dft", "known_error": "In our tests on 44 magnetic insulators of 3d metals, HSE06 missed the measured gap, mostly an edge of absorption, by 0.7 eV on average, and was usually too wide."}, "notes": ["Whether the gap is direct is judged in the zone of the magnetic cell, which is twice as large as the crystal's primitive cell and folds its bands.", "Excitations within a partly filled d shell can absorb light far below this gap.", "The remaining notes are on the crystal's structure and ground state.", "r²SCAN+U can choose the wrong magnetic order, or give one to a crystal that really has none.", "A U can give moments to a compound with one d electron that really has none, as it does the metal SrVO₃, and VO₂, whose ions really pair."], "caution": "The crystal's structure or ground state is in some doubt; see the notes after the results.", "structure": {"cell": {"a": 7.241, "b": 10.342, "c": 7.253}, "sites": [["Li", "2a", 0, 0, 0], ["Li", "8m", 0.25, 0.25, 0.2327], ["Ti", "2d", 0, 0, 0.5], ["Cl", "4i", 0, 0.2427, 0], ["Cl", "4j", 0, 0.2381, 0.5], ["Cl", "8o", 0.2372, 0, 0.2633]], "relaxed_in": "r²SCAN+U (U = 1.4 eV on Ti)", "starting_structure": "a calculated one, made by putting other elements into a structure from the Materials Project or the Crystallography Open Database and relaxing it with the learned potential PET-OMat"}, "values": {"band_gap_eV": 2.93, "gap_type": "indirect, but nearly direct", "least_direct_gap_eV": 2.95, "sizes_of_the_largest_moments_within_atomic_spheres_μB": {"Ti": 0.83}}, "ground_state": {"method": "r²SCAN+U", "program": "dft", "energy_above_hull_meV_per_atom": 0, "band_gap_eV": 1.95, "magnetic_order": "antiferromagnetic", "kind_of_order_is_decided_in_this_method": false}, "notes_on_the_results": {"notes": ["The remaining notes are on the crystal's structure and ground state.", "The magnetic order is undecided, since the lowest states are too close to rank with confidence.", "The gap depends on the order: in r²SCAN+U and on the same k-points, another state, with a net moment of 1.0 μB per formula unit, has a gap that is 0.18 eV narrower."]}, "run_times": {"this_property": ["HSE06 single point with band energies (28 atoms, 16 k-points, bands at 4 k-points, spin-polarised): 55 s on 16 vCPUs (Intel Xeon)."]}}